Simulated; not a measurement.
{"material": "HfB₂ on 4H-SiC(0001)", "family": "contacts to silicon carbide", "design": {"semiconductor": "4H-SiC", "face": "(0001)", "contact": "HfB2"}, "name": "HfB₂ on 4H-SiC(0001)", "semiconductor": "4H-SiC", "semiconductor_face": "(0001)", "contact": "HfB2", "contact_structure": "AlB₂ type", "contact_space_group": "P6/mmm", "spin": "none, so any magnetic order is left out", "terminating_element": null, "segregated_element": null, "method": "Periodic cells of alternating semiconductor and contact, each with two interfaces and its own orientation of the contact, which takes the strain. The learned potential PET-MAD chose each cell's endings and arrangement. Our DFT code then relaxed all but the semiconductor's middle in r²SCAN (PAW, 480 eV). A barrier joins r²SCAN's Fermi level to the bulk's HSE06 band edges through the electrostatic potential in that middle, with spin–orbit coupling in the valence edge. It is the named face's, and the interface energy is the mean of that face's and the opposite one's. The interface energy is against the bulk semiconductor and the strained contact, whose strain energy is the learned potential's, at the chemical potentials given, which are in the middle of any range that is left free, and against the pure element for any added atoms. That with no reservoir has each cell at the potentials that favour it least, of those that the two crystals allow. A relaxation has settled once its forces are under 0.12 eV/Å and the next step promises under 0.03 eV, or once they are under 0.35 eV/Å and two steps have gained under 0.03 eV.", "check_against_measurements": {"summary": "This method failed its comparison with measurements on such contacts. Against 8 published barriers of cleanly laid or reacted contacts on bare 6H-SiC, it was 0.39 eV off (root mean square), and 0.18 eV too high on average. Seven more, on oxygen-covered 3C-SiC, were 0.71 eV too low. Over all 15, the difference between two contacts was 0.51 eV off, which is worse than the 0.41 eV of predicting none, and had the right sign in only 12 of 23 pairs that differ by 0.2 eV or more. Most compounds, and interface energies, are unchecked. The calculated gaps are 0.11 to 0.14 eV under the measured ones in Hara's thesis (Kyoto University). So these values are this method's, and aren't known to be a real contact's.", "properties": {}}, "notes": ["with one cell, the barrier is that of the arrangement found, and another search could give a different one", "on this polar face the barrier is rough, as the potential's slope in the semiconductor's middle is followed in a straight line to the face", "every interface is clean and at 0 K; the search lets the outer 3 to 4 Å of each crystal mix, which for a reactive metal can take up most or all of the contact, as that may be only 11 Å thick", "the search is short and can miss the lowest arrangement, and the barriers have no image lowering or band bending", "the k-mesh is shifted to leave out the zone's centre, so states at a band's very edge aren't sampled; a negative barrier means that the Fermi level lies in the band, and its size is rough", "VASP supplied the band edges' small steps from the k-mesh to the true extrema, and the spin–orbit shift", "the search could add or remove outer atoms, so the element that meets the contact needn't be the one that usually ends this face"], "electron_barrier_eV": 0.96, "hole_barrier_eV": 2.17, "hse06_band_gap_eV": 3.14, "interface_energy_J_per_m2": 1.59, "interface_energy_with_no_reservoir_J_per_m2": 3.16, "values_are": "means over the cells", "cells_without_a_result": 0, "barrier_standard_error_eV": 0.27, "barrier_standard_error_is": "from the 0.27 eV by which such a contact's cells usually scatter", "chemical_potentials_against_the_elements_eV": {"Si": -0.36, "C": -0.36, "Hf": -1.6, "B": -0.8}, "cells": [{"contact_face": "(0001)", "contact_strains_percent": [-1.9, -1.9], "area_angstrom2": 24.6, "formula": "C27B24Hf15Si27", "electron_barrier_eV": 0.96, "hole_barrier_eV": 2.17, "interface_energy_J_per_m2": 1.59, "rough_electron_barrier_at_the_opposite_face_eV": 0.16, "k_mesh": [6, 6, 1], "largest_force_eV_per_angstrom": 0.066, "relaxation_settled": true, "thickest_mixed_layer_angstrom": 0.0, "contact_atoms": 39, "contact_atoms_over_3.6_angstrom_from_the_semiconductors": 30, "structure_from_the_learned_potential": {"lattice_angstrom": [[0.0, 5.327, 0.0], [-4.614, -2.664, 0.0], [0.008, 1.782, 38.583]], "species": ["B", "B", "B", "B", "B", "B", "Hf", "Hf", "Hf", "C", "C", "C", "Si", "Si", "Si", "C", "C", "C", "Si", "Si", "Si", "C", "C", "C", "Si", "Si", "Si", "C", "C", "C", "Si", "Si", "Si", "C", "C", "C", "Si", "Si", "Si", "C", "C", "C", "Si", "Si", "Si", "C", "C", "C", "Si", "Si", "Si", "C", "C", "C", "Si", "Si", "Si", "C", "C", "C", "Si", "Si", "Si", "Hf", "Hf", "Hf", "B", "B", "B", "B", "B", "B", "Hf", "Hf", "Hf", "B", "B", "B", "B", "B", "B", "Hf", "Hf", "Hf", "B", "B", "B", "B", "B", "B", "Hf", "Hf", "Hf"], "cartesian_positions_angstrom": [[-3.078, 1.772, -13.844], [-4.616, -0.892, -13.844], [-1.54, 4.436, -13.844], [-4.616, 2.66, -13.843], [-3.078, -0.004, -13.843], [-1.54, 2.66, -13.843], [-1.54, 0.886, -12.149], [-3.078, 3.549, -12.149], [-0.002, 3.549, -12.149], [-1.539, 2.662, -10.414], [-4.614, 2.662, -10.414], [-3.076, -0.002, -10.414], [-4.614, -0.89, -9.742], [-1.538, 4.438, -9.742], [-3.076, 1.774, -9.742], [-4.614, -0.89, -7.874], [-1.539, 4.437, -7.874], [-3.076, 1.773, -7.874], [-4.614, 0.886, -7.23], [-3.076, 3.549, -7.23], [-1.538, 0.885, -7.23], [-1.537, 0.887, -5.354], [-3.076, -1.778, -5.354], [-4.614, 0.888, -5.354], [-4.613, -0.888, -4.717], [-1.539, 4.439, -4.717], [-3.076, 1.774, -4.717], [-4.614, -0.888, -2.836], [-1.538, 4.44, -2.836], [-3.076, 1.776, -2.836], [-3.076, 0.0, -2.205], [0.0, 0.0, -2.205], [-1.538, 2.664, -2.205], [-3.076, 0.0, -0.312], [0.0, 0.0, -0.312], [-1.538, 2.664, -0.312], [-4.614, -0.888, 0.312], [-1.538, 4.44, 0.312], [-3.076, 1.776, 0.312], [-4.614, -0.888, 2.199], [-1.538, 4.44, 2.199], [-3.076, 1.776, 2.199], [-1.538, 0.888, 2.83], [-3.076, -1.776, 2.83], [-4.614, 0.888, 2.83], [-1.537, 0.89, 4.733], [-3.076, -1.775, 4.733], [-4.613, 0.89, 4.733], [-4.613, -0.886, 5.345], [-1.538, 4.441, 5.345], [-3.075, 1.777, 5.345], [-1.537, 4.442, 7.249], [-4.612, -0.886, 7.25], [-3.074, 1.778, 7.25], [-4.613, 2.666, 7.863], [-1.537, 2.666, 7.863], [-3.075, 0.002, 7.863], [-4.615, 2.664, 9.779], [-1.54, 2.664, 9.779], [-3.077, 0.001, 9.779], [-1.539, 4.44, 10.382], [-4.615, -0.887, 10.382], [-3.077, 1.777, 10.382], [-1.538, 2.664, 12.506], [-4.614, 2.664, 12.506], [-3.076, 0.0, 12.506], [-1.536, 0.887, 14.245], [-4.612, 0.887, 14.245], [-3.074, 3.551, 14.245], [-1.536, 4.438, 14.253], [-3.074, 1.774, 14.253], [-4.612, -0.889, 14.253], [-4.611, 2.664, 15.988], [-1.536, 2.664, 15.988], [-3.074, 0.001, 15.988], [-4.61, 0.888, 17.737], [-1.534, 0.888, 17.737], [-3.072, 3.552, 17.737], [-3.072, 1.775, 17.737], [-4.61, -0.888, 17.737], [-1.535, 4.439, 17.737], [-4.61, 2.666, 19.49], [-1.534, 2.666, 19.49], [-3.072, 0.002, 19.49], [-4.609, 0.889, 21.239], [-1.533, 0.889, 21.239], [-3.071, 3.553, 21.239], [-3.071, 1.776, 21.24], [-4.609, -0.887, 21.24], [-1.533, 4.44, 21.24], [-4.609, 2.667, 23.0], [-1.533, 2.667, 23.0], [-3.071, 0.003, 23.0]]}, "structure_relaxed_in_r2scan": {"lattice_angstrom": [[0.0, 5.327, 0.0], [-4.614, -2.664, 0.0], [0.006, 1.78, 38.714]], "species": ["B", "B", "B", "B", "B", "B", "Hf", "Hf", "Hf", "C", "C", "C", "Si", "Si", "Si", "C", "C", "C", "Si", "Si", "Si", "C", "C", "C", "Si", "Si", "Si", "C", "C", "C", "Si", "Si", "Si", "C", "C", "C", "Si", "Si", "Si", "C", "C", "C", "Si", "Si", "Si", "C", "C", "C", "Si", "Si", "Si", "C", "C", "C", "Si", "Si", "Si", "C", "C", "C", "Si", "Si", "Si", "Hf", "Hf", "Hf", "B", "B", "B", "B", "B", "B", "Hf", "Hf", "Hf", "B", "B", "B", "B", "B", "B", "Hf", "Hf", "Hf", "B", "B", "B", "B", "B", "B", "Hf", "Hf", "Hf"], "cartesian_positions_angstrom": [[-3.08, 1.775, -13.883], [-4.618, -0.889, -13.883], [-1.542, 4.438, -13.883], [-4.617, 2.662, -13.884], [-3.079, -0.002, -13.884], [-1.541, 2.662, -13.884], [-1.542, 0.887, -12.173], [-3.08, 3.551, -12.173], [-0.004, 3.551, -12.173], [-1.541, 2.662, -10.401], [-4.617, 2.662, -10.401], [-3.079, -0.001, -10.401], [-4.617, -0.889, -9.762], [-1.541, 4.438, -9.762], [-3.079, 1.775, -9.762], [-4.615, -0.889, -7.873], [-1.539, 4.438, -7.873], [-3.077, 1.774, -7.873], [-4.615, 0.887, -7.241], [-3.077, 3.55, -7.241], [-1.539, 0.887, -7.241], [-1.539, 0.887, -5.349], [-3.076, -1.776, -5.349], [-4.614, 0.887, -5.349], [-4.614, -0.888, -4.722], [-1.538, 4.439, -4.722], [-3.076, 1.775, -4.722], [-4.614, -0.888, -2.836], [-1.538, 4.44, -2.836], [-3.076, 1.776, -2.836], [-3.076, 0.0, -2.205], [0.0, 0.0, -2.205], [-1.538, 2.664, -2.205], [-3.076, 0.0, -0.312], [0.0, 0.0, -0.312], [-1.538, 2.664, -0.312], [-4.614, -0.888, 0.312], [-1.538, 4.44, 0.312], [-3.076, 1.776, 0.312], [-4.614, -0.888, 2.199], [-1.538, 4.44, 2.199], [-3.076, 1.776, 2.199], [-1.538, 0.888, 2.83], [-3.076, -1.776, 2.83], [-4.614, 0.888, 2.83], [-1.538, 0.889, 4.719], [-3.075, -1.775, 4.719], [-4.613, 0.889, 4.719], [-4.613, -0.887, 5.346], [-1.537, 4.441, 5.346], [-3.076, 1.777, 5.346], [-1.536, 4.442, 7.229], [-4.613, -0.886, 7.229], [-3.074, 1.777, 7.229], [-4.612, 2.666, 7.863], [-1.537, 2.666, 7.863], [-3.074, 0.002, 7.863], [-4.612, 2.666, 9.745], [-1.536, 2.666, 9.745], [-3.074, 0.002, 9.745], [-1.536, 4.442, 10.391], [-4.612, -0.886, 10.391], [-3.074, 1.778, 10.391], [-1.535, 2.666, 12.568], [-4.61, 2.666, 12.568], [-3.072, 0.002, 12.568], [-1.534, 0.89, 14.276], [-4.61, 0.89, 14.276], [-3.072, 3.554, 14.276], [-1.534, 4.442, 14.29], [-3.072, 1.778, 14.29], [-4.61, -0.886, 14.29], [-4.611, 2.666, 16.047], [-1.535, 2.666, 16.047], [-3.073, 0.002, 16.047], [-4.61, 0.89, 17.801], [-1.535, 0.89, 17.801], [-3.073, 3.554, 17.801], [-3.073, 1.778, 17.806], [-4.611, -0.885, 17.806], [-1.535, 4.442, 17.806], [-4.611, 2.667, 19.564], [-1.536, 2.667, 19.564], [-3.074, 0.003, 19.564], [-4.611, 0.891, 21.318], [-1.535, 0.891, 21.318], [-3.073, 3.554, 21.318], [-3.073, 1.778, 21.322], [-4.61, -0.885, 21.322], [-1.535, 4.442, 21.322], [-4.611, 2.666, 23.078], [-1.535, 2.666, 23.078], [-3.073, 0.003, 23.078]]}}], "notes_on_the_results": {"notes": ["the search could add or remove atoms at the chemical potentials given, as if from a reservoir, and the interface energy includes what that gained; had the two crystals been their only source, with pure elements left over, the same cells would give 3.16 J/m², or less if those elements reacted in turn"]}, "run_times": ["structure search with the learned potential PET-MAD, 2 runs (93 to 210 atoms): 990 to 1,091 s each on 16 vCPUs (AMD EPYC).", "r²SCAN relaxation in our DFT code (93 atoms): 159 s on 16 vCPUs (AMD EPYC).", "r²SCAN single point in our DFT code (93 atoms): 153 s on 16 vCPUs (AMD EPYC)."]}